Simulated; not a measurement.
{"formula": "RhPt2Cu", "space_group": "P4/mmm", "property": "electric field gradients and quadrupole couplings", "method": {"name": "r²SCAN", "program": "dft", "known_error": "These runs use's own PAW data, which differ from the ground state's."}, "notes": ["The gradients are for atoms at rest. Vzz is the tensor's principal value of largest size. A coupling is the size of eQVzz/h, for the isotope's tabulated quadrupole moment Q (Stone, IAEA, INDC(NDS)-0833, 2021).", "Spin–orbit coupling is left out, which can move the gradients at and beside Pt. In our tests it moved some heavy elements' by next to nothing, and Bi's in Bi₂Se₃ by over half.", "We haven't compared a gradient at Pt with measurement, so the known error doesn't cover it."], "caution": "Some of these results are doubtful; see the notes after them.", "values": {"sites": {"Rh": {"Vzz_1e21_V_per_m2": 0.95, "asymmetry": 0.0}, "Pt": {"Vzz_1e21_V_per_m2": -2.94, "asymmetry": 0.84, "Vzz_axis": "at right angles to c"}, "Cu": {"Vzz_1e21_V_per_m2": 0.34, "asymmetry": 0.0, "isotope": "63Cu", "quadrupole_coupling_size_MHz": 1.8, "highest_NQR_line_MHz": 0.899}}}, "structure": {"cell": {"a": 3.829, "c": 3.831}, "sites": [["Rh", "1a", 0, 0, 0], ["Pt", "2e", 0, 0.5, 0.5], ["Cu", "1c", 0.5, 0.5, 0]], "relaxed_in": "r²SCAN", "starting_structure": "a calculated one from the Alexandria database"}, "ground_state": {"method": "r²SCAN", "program": "dft", "energy_above_hull_meV_per_atom": 40, "magnetic_order": "none"}, "notes_on_the_results": {"notes": ["By Löwdin's projections in the DFT code, Pt's d orbitals hold 8.96 electrons, and dxy + dx²−y² − (dxz + dyz)/2 − dz² is +0.08, with z along the axis of Vzz. These counts move charge from anions to cations, so they compare only between sites with like neighbours, and to about 0.03 electron. A positive imbalance makes Vzz more positive, but uneven p orbitals, which aren't counted, often outweigh it.", "The gradient at Pt is what is left of large parts that cancel.", "At Rh and Cu, a coarser mesh of k-points may change the gradient by up to a quarter, or by 0.04 × 10²¹ V/m² where it is small.", "Where the asymmetry is near 1, Vzz's sign and axis say little.", "The remaining notes are on the crystal's structure and ground state.", "The crystal lies 40 meV per atom above another structure of this formula, one from Alexandria in space group Cmmm."]}, "run_times": {"this_property": ["r²SCAN single point with electric field gradients (4 atoms, 17,640 k-points): 2.1 min on 4 vCPUs (Intel Xeon).", "r²SCAN single point with electric field gradients on a coarser k-mesh as a check (4 atoms, 6,750 k-points): 70 s on 4 vCPUs (Intel Xeon).", "r²SCAN single point (4 atoms, 3,456 k-points): 28 s on 4 vCPUs (Intel Xeon).", "Together these used 15 vCPU-minutes."]}}